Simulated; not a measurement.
{"conductor": "Al3Sc (L12)", "boundary": "Σ5 (310)[001] symmetric tilt boundary", "disorientation_deg": 36.9, "guest": "Co in place of Al", "series": ["The resistance that guests add to the Σ5 (310)[001] symmetric tilt boundary of Al3Sc (L12)", "The resistance that Co adds to conductors' grain boundaries"], "method": "Landauer transmission at zero bias between two semi-infinite perfect crystals, from plane-wave PAW DFT in our DFT code, in r²SCAN, PBEsol and LAK (the meta-GGA of Lebeda, Aschebrock and Kümmel), all on one structure. The junction's potential comes from a slab of 156 atoms, with about 15 Å or more of each crystal, k-points that span 38 Å or more, a Gaussian smearing of 0.1 eV and no search for lower electronic states. Each crystal's potential comes from a bulk run of its own. The plane waves fade out smoothly around 510 eV in r²SCAN, 390 eV in PBEsol and 570 eV in LAK. The conductance per area, G, is averaged over the electrons' energies at 300 K, with the atoms at rest, and is summed over 629 inequivalent k-points in r²SCAN, which the program refined. With G₁ and G₂ the perfect crystals' ballistic conductances, the specific resistance is 1/G − (1/G₁ + 1/G₂)/2, a formula that takes the arriving electrons' directions to be randomised. 1 fΩ m² is 10⁻¹⁵ Ω m². Those sizes and methods are of the cell with 1.89 guests per nm². The clean boundary has the same cutoffs, in its own repeat.", "structure_found_by": "The clean boundary is flat, ordered and at 0 K. 14,203 trials on interatomic potentials, ranked by the learned potential PET-MAD, proposed its forms, at the crystal's own composition. r²SCAN relaxed the best in a periodic bicrystal, whose boundaries are about 15 Å apart, and this is the lowest that ended soundly, or the simplest that ties with it. It was then set between two perfect crystals at r²SCAN's lattice, which were held at the offset of that bicrystal's grains, and r²SCAN relaxed the 21 Å between them again, in a slab with about 7 Å or more of each. At 0.95 guests per nm², a learned potential proposed the guest's sites, r²SCAN relaxed 7 of them, and the lowest sound one was taken. Each denser cell starts from that site in a smaller repeat, with no new search, so it needn't be the lowest form at its coverage, and whether it would form wasn't calculated. Every cell was relaxed as a bicrystal with guests at one of its two boundaries, whose grains could part and slide, and then between perfect crystals as the clean one was. The guests are an ordered array, and not a random one. The dilute guest had no moment over 0.1 μB, so no cell has spin.", "tests": "On 15 ordered grain boundaries in 11 conductors, 25 Å of each crystal in the slab changed the resistance by at most 0.5%. Relaxing a region about 10 Å thicker around each of those boundaries changed its resistance by at most 2%. As a second code, SIESTA with TBtrans repeated 200 of our smaller ordered boundaries in PBEsol, on the same structures and by the same formula. Of those, 95 had a guest, and 183 were drawn at random. It gave no result on 2 more. Our DFT code's whole resistance differed from SIESTA's by a median 1.3%, and by at most 20%. In seven null tests, in which the guest was the host's own atom in a shaken supercell, the resistance came within 1.5% of the clean boundary's, and our margin for a real change is twice that. Without the refined run, what the guests add in the main method moved by a median 0.2% of the clean boundary's resistance, and by at most 3%, in 51 cells of 19 cases. A null test at copper's coherent twin was then 3.6% off, so without that run the margin is 7% at a boundary that reflects under a tenth.", "lab_check": "We found no usable measurement of what a known amount of an impurity adds to a boundary's resistance. On elemental metals' clean boundaries this method missed its lab check, as in earlier studies, since real polycrystals resisted up to several times as much.", "the_dilute_site": {"about": "A negative energy favours the boundary over the guest's lowest such site in the bulk. In 20 tests, twice the area moved such an energy by about 0.04 eV on average (3 to 6% of the mean size), and by 0.2 eV at most. The lab check above isn't of these energies.", "sort": "in place of Al", "distance_from_the_boundary's_plane_A": 1.15, "segregation_energy_eV": {"r²SCAN": -1.34, "PBEsol": -1.43, "RPBE": -1.28}}, "by_coverage": [{"guests_per_nm2": 0.95, "guests'_spacing_along_their_rows_and_between_those_A": [8.2, 12.9], "doubts": ["Some of these results are doubtful; see the notes after them."], "results": {"r²SCAN": {"specific_resistance_fOhm_m2": 1.84, "conductance_per_fOhm_m2": 0.2801, "perfect_crystal's_ballistic_conductance_per_fOhm_m2": 0.579, "percent_of_channels_reflected": 51.6, "program's_estimate_of_the_k_sum's_error_in_the_conductance_percent": 0.7}, "PBEsol": {"specific_resistance_fOhm_m2": 1.82, "conductance_per_fOhm_m2": 0.2825, "perfect_crystal's_ballistic_conductance_per_fOhm_m2": 0.581, "percent_of_channels_reflected": 51.4, "program's_estimate_of_the_k_sum's_error_in_the_conductance_percent": 0.7}, "LAK": {"specific_resistance_fOhm_m2": 1.85, "conductance_per_fOhm_m2": 0.279, "perfect_crystal's_ballistic_conductance_per_fOhm_m2": 0.577, "percent_of_channels_reflected": 51.7, "program's_estimate_of_the_k_sum's_error_in_the_conductance_percent": 0.7}}, "clean_boundary's_specific_resistance_fOhm_m2": {"r²SCAN": 1.79, "PBEsol": 1.76, "LAK": 1.81}, "added_resistance_fOhm_m2": {"r²SCAN": 0.05, "PBEsol": 0.06, "LAK": 0.04}, "added_as_percent_of_the_clean": {"r²SCAN": 3, "PBEsol": 4, "LAK": 2}, "agreement": "The change is within our margin of 3% in some of the methods.", "in_r²SCAN": {"guest's_neighbours_within_1.25_times_its_shortest_bonds_A": {"Al": [2.37, 2.5, 2.5, 2.57, 2.6, 2.6, 2.64, 2.72]}, "widening_over_the_clean_boundary_A": -0.08, "grains'_slide_from_the_start_A": 0.07, "largest_change_in_a_distance_under_3.5_A_from_the_start_A": 0.03, "guest's_Bader_charge_e": "left out, as the program doubted its basins"}, "notes_on_the_results": {"doubts": ["In r²SCAN and PBEsol and LAK this cell or the clean one lacks the second, refined self-consistent run, so their difference is less sure."]}}, {"guests_per_nm2": 1.89, "guests'_spacing_along_their_rows_and_between_those_A": [4.1, 12.9], "doubts": ["Some of these results are doubtful; see the notes after them."], "results": {"r²SCAN": {"specific_resistance_fOhm_m2": 1.87, "conductance_per_fOhm_m2": 0.2774, "perfect_crystal's_ballistic_conductance_per_fOhm_m2": 0.578, "percent_of_channels_reflected": 52.0, "program's_estimate_of_the_k_sum's_error_in_the_conductance_percent": 0.7}, "PBEsol": {"specific_resistance_fOhm_m2": 1.84, "conductance_per_fOhm_m2": 0.2806, "perfect_crystal's_ballistic_conductance_per_fOhm_m2": 0.581, "percent_of_channels_reflected": 51.7, "program's_estimate_of_the_k_sum's_error_in_the_conductance_percent": 0.7}, "LAK": {"specific_resistance_fOhm_m2": 1.9, "conductance_per_fOhm_m2": 0.2751, "perfect_crystal's_ballistic_conductance_per_fOhm_m2": 0.577, "percent_of_channels_reflected": 52.3, "program's_estimate_of_the_k_sum's_error_in_the_conductance_percent": 0.6}}, "clean_boundary's_specific_resistance_fOhm_m2": {"r²SCAN": 1.79, "PBEsol": 1.76, "LAK": 1.81}, "added_resistance_fOhm_m2": {"r²SCAN": 0.08, "PBEsol": 0.08, "LAK": 0.09}, "added_as_percent_of_the_clean": {"r²SCAN": 5, "PBEsol": 5, "LAK": 5}, "agreement": "All 3 methods with a value have it raise the resistance, by 5%.", "in_r²SCAN": {"guest's_neighbours_within_1.25_times_its_shortest_bonds_A": {"Al": [2.37, 2.5, 2.5, 2.53, 2.59, 2.59, 2.62, 2.7]}, "widening_over_the_clean_boundary_A": -0.15, "grains'_slide_from_the_start_A": 0.16, "largest_change_in_a_distance_under_3.5_A_from_the_start_A": 0.16, "guest's_Bader_charge_e": "left out, as the program doubted its basins"}, "notes_on_the_results": {"doubts": ["In r²SCAN and PBEsol and LAK this cell or the clean one lacks the second, refined self-consistent run, so their difference is less sure."]}}], "the_boundary": {"about": "In r²SCAN, for the clean boundary in the periodic bicrystal. A bond joins unlike atoms within 3.61 Å. An atom is disturbed if its neighbours lie, as a root mean square, over a tenth of the shortest bond from their places in either grain.", "lattice_constants_A": [4.087, 4.087, 4.087], "energy_J_m2": 0.948, "excess_volume_A3_per_A2": 0.36, "repeat's_area_A2": 52.8, "the_boundary's_plane_is": "no mirror or glide plane", "disturbed_atoms_per_nm2": 36.0, "net_bonds_missing_per_nm2": 7.6, "shortest_distances_A": {"bicrystal": {"Al–Al": 2.54, "Al–Sc": 2.85, "Sc–Sc": 3.39}, "bulk": {"Al–Al": 2.89, "Al–Sc": 2.89, "Sc–Sc": 4.09}}}, "structure_at_1.89_guests_per_nm2": {"guest's_place_among_the_atoms_between_counted_from_0": 33, "repeat_in_the_plane_A": [[4.0866, 0.0, 0.0], [0.0, 12.923, 0.0]], "lower_crystal": {"fills_the_heights_below_A": 4.193, "vectors_A": [[4.0866, 0.0, 0.0], [0.0, 12.923, 0.0], [0.0, -3.8769, 1.2923]], "atoms_A": [["Sc", 3.065, 8.669, 7.101], ["Al", 5.108, 6.73, 7.747], ["Al", 5.108, 9.315, 9.039], ["Al", 3.065, 7.377, 9.685]]}, "atoms_between_A": [["Al", 3.065, 9.961, 4.52], ["Sc", 3.065, 3.505, 4.525], ["Al", 1.021, 8.028, 5.174], ["Al", 1.021, 1.565, 5.17], ["Al", 3.065, 6.091, 5.818], ["Sc", 3.065, 12.552, 5.811], ["Al", 1.021, 4.159, 6.465], ["Al", 1.021, 10.61, 6.46], ["Al", 3.065, 2.216, 7.105], ["Sc", 3.065, 8.668, 7.13], ["Al", 1.021, 0.27, 7.744], ["Al", 1.021, 6.739, 7.755], ["Al", 3.065, 11.258, 8.387], ["Sc", 3.065, 4.81, 8.407], ["Al", 1.021, 2.86, 9.06], ["Al", 1.021, 9.313, 9.07], ["Sc", 3.065, 0.901, 9.671], ["Al", 3.065, 7.385, 9.757], ["Al", 1.021, 11.913, 10.347], ["Al", 1.021, 5.488, 10.35], ["Sc", 3.065, 9.986, 10.949], ["Al", 3.065, 3.448, 10.978], ["Al", 1.021, 1.502, 11.645], ["Al", 1.021, 8.114, 11.762], ["Al", 3.065, 12.49, 12.311], ["Sc", 3.065, 6.035, 12.362], ["Al", 1.021, 4.025, 12.623], ["Al", 1.021, 10.7, 12.955], ["Sc", 3.065, 2.246, 13.755], ["Al", 1.021, 0.141, 14.071], ["Sc", 3.065, 9.094, 14.124], ["Al", 1.021, 6.93, 14.152], ["Al", 1.021, 4.389, 15.119], ["Co", 1.021, 10.969, 15.64], ["Al", 3.065, 12.557, 15.641], ["Al", 3.065, 6.422, 15.684], ["Al", 1.021, 8.516, 16.246], ["Sc", 1.021, 1.771, 16.379], ["Al", 3.065, 10.236, 16.877], ["Al", 3.065, 3.746, 16.887], ["Sc", 1.021, 5.751, 17.642], ["Al", 1.022, 12.158, 17.69], ["Al", 3.065, 7.714, 18.199], ["Al", 3.065, 1.165, 18.272], ["Al", 1.021, 3.138, 18.897], ["Sc", 1.021, 9.596, 18.933], ["Al", 3.065, 5.077, 19.543], ["Al", 3.065, 11.529, 19.581], ["Sc", 1.022, 0.551, 20.223], ["Al", 1.021, 7.031, 20.214], ["Al", 3.065, 2.488, 20.848], ["Al", 3.065, 8.95, 20.873], ["Sc", 1.022, 4.429, 21.487], ["Al", 1.022, 10.885, 21.525], ["Al", 3.065, 12.828, 22.164], ["Al", 3.065, 6.362, 22.146], ["Al", 1.022, 1.846, 22.802], ["Sc", 1.022, 8.298, 22.814], ["Al", 3.065, 3.78, 23.443], ["Al", 3.065, 10.24, 23.457], ["Al", 1.022, 5.707, 24.092], ["Sc", 1.022, 12.182, 24.105], ["Al", 3.065, 7.644, 24.744], ["Al", 3.065, 1.195, 24.742]], "upper_crystal": {"fills_the_heights_above_A": 25.073, "vectors_A": [[-4.0866, 0.0, 0.0], [0.0, -12.923, 0.0], [0.0, 3.8769, 1.2923]], "atoms_A": [["Sc", 1.022, 9.588, 18.935], ["Al", -1.022, 11.527, 19.581], ["Al", -1.022, 8.942, 20.873], ["Al", 1.022, 10.881, 21.519]]}}, "run_times": ["r²SCAN relaxation between two leads, in our DFT code (108 atoms): 12 s on one H200.", "r²SCAN relaxation of a bicrystal and its third vector, in our DFT code, 4 runs (88 to 176 atoms): 80 to 167 s each on 32 vCPUs (AMD EPYC, Intel Xeon).", "r²SCAN relaxation between two leads, in our DFT code, 2 runs (108 to 216 atoms): 106 to 190 s each on 32 vCPUs (AMD EPYC, Intel Xeon).", "r²SCAN transmission in our DFT code, 2 runs (156 to 312 atoms): 96 to 264 s each on one H100.", "PBEsol transmission in our DFT code, 2 runs (156 to 312 atoms): 66 to 180 s each on one H100.", "LAK transmission in our DFT code, 2 runs (156 to 312 atoms): 126 to 342 s each on one H100.", "r²SCAN transmission in our DFT code (156 atoms): 2,159 s on 32 vCPUs (AMD EPYC).", "PBEsol transmission in our DFT code (156 atoms): 5,427 s on 32 vCPUs (Intel Xeon).", "LAK transmission in our DFT code (156 atoms): 3,588 s on 32 vCPUs (AMD EPYC)."]}